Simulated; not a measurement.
{"material": "Si₀.₅₉₃₇₅Ge₀.₄₀₆₂₅/Si₀.₂₅Ge₀.₇₅ on Si₀.₂₅Ge₀.₇₅(001)", "family": "junctions of silicon, germanium and tin", "design": {"substrate": "Si0.25Ge0.75", "face": "001", "first": "Si0.59375Ge0.40625", "second": "Si0.25Ge0.75"}, "junction": "Si₀.₅₉₃₇₅Ge₀.₄₀₆₂₅/Si₀.₂₅Ge₀.₇₅ on Si₀.₂₅Ge₀.₇₅(001)", "substrate": "Si0.25Ge0.75", "face": "001", "method": "VASP. Each layer is strained to the substrate's lattice and relaxed in r²SCAN+rVV10. Its band edges are HSE06's, plus the shift that spin–orbit coupling gives the valence edge in r²SCAN. A superlattice of the two, relaxed in r²SCAN, lines them up. An alloy's conduction edge is the centre of its lowest unfolded valley. Its valence edge comes from the centre of its cell's three top levels, split again by the standard three-band formula, with its parents' calculated splitting under this strain and the cell's own strength of spin–orbit coupling.", "check_against_measurements": {"summary": "Against 19 measured junctions on (001), the barrier for holes missed by 0.10 eV on average, which passed narrowly. Most were measured by only one laboratory each, 17 have pure silicon as one side, and only three differ in tin, by up to 10%. The four barriers for electrons all join silicon to alloys with at most 35% germanium, so those in germanium-rich or tin alloys are unchecked, as are junctions of germanium with its tin alloys, the (110) face and the gaps.", "properties": {"barrier for holes": {"bar": "met", "least_change_taken_as_resolved": "0.2 eV"}, "barrier for electrons": {"bar": "missed, with only four measured junctions against the six needed, though those were 0.05 eV off on average", "least_change_taken_as_resolved": "0.2 eV"}}}, "limits": "The atoms are at rest and the interfaces abrupt. Each layer is taken as coherent and uniform, whether or not it could be grown so. This method's gaps are mostly too small, by up to about 0.3 eV in cubic III–V compounds, 0.5 in cubic II–VI ones and 0.9 in ZnO, so it can close a narrow gap that is really open. Against the centre of the top levels in cells of 256 atoms, in r²SCAN without spin–orbit coupling, an alloy's valence edge was mostly within 0.04 eV, but up to 0.12 too low in alloys of very unlike anions, whose highest, partly localised level lay up to 0.18 above it. The small cell also mixes the valleys, so the conduction edge can lie 0.3 eV above the cell's lowest level, and is then uncertain by about 0.1.", "definition": "A barrier is the step in energy that a carrier meets in passing from the first layer into the second, as the mean of the superlattice's two interfaces. For electrons it is the second layer's conduction edge less the first's, and for holes the first layer's valence edge less the second's.", "barriers_eV": {"HSE06": {"electrons": 0.355, "holes": -0.145}, "HSE06 with spin–orbit coupling": {"electrons": 0.355, "holes": -0.203}}, "alignment_as_calculated": "of type II, with electrons in the first layer and holes in the second, whose edges lie 0.57 eV apart", "first_layer": {"material": "Si0.59375Ge0.40625", "cell": "one special quasirandom structure of 32 atoms", "unstrained_a_by_Vegards_law_A": 5.521, "mean_strain_in_plane_percent": 1.36, "strain_along_growth_axis_percent": -1.28, "mean_tensile_stress_in_plane_GPa": 2.4, "mean_bond_lengths_A": {"Ge–Ge": 2.446, "Si–Ge": 2.411, "Si–Si": 2.371}, "band_gap_eV": {"HSE06": 0.793, "HSE06 with spin–orbit coupling": 0.772}, "HSE06_valleys_above_conduction_edge_eV": {"Δ": [0.27, 0.27, 0.0], "X": [0.36, 0.35, 0.14], "L": [0.63, 0.61, 0.63, 0.61], "Γ": [1.69]}, "splitting_of_top_two_valence_bands_from_its_parents_under_this_strain_eV": 0.145, "small_cells_own_highest_level_above_the_valence_edge_eV": -0.001, "structure_before_relaxing": {"cell_A": [[7.914, 0.0, 0.0], [0.0, 7.914, 0.0], [0.0, 0.0, 10.903]], "symbols": ["Ge", "Si", "Si", "Si", "Ge", "Ge", "Si", "Si", "Ge", "Si", "Si", "Si", "Si", "Si", "Si", "Ge", "Ge", "Si", "Ge", "Si", "Si", "Ge", "Ge", "Ge", "Si", "Si", "Si", "Ge", "Si", "Ge", "Ge", "Si"], "positions_A": [[0.0, 0.0, 0.681], [1.978, 0.0, 2.044], [1.978, 1.978, 3.407], [0.0, 1.978, 4.77], [0.0, 0.0, 6.133], [1.978, 0.0, 7.496], [1.978, 1.978, 8.859], [0.0, 1.978, 10.221], [0.0, 3.957, 0.681], [1.978, 3.957, 2.044], [1.978, 5.935, 3.407], [0.0, 5.935, 4.77], [0.0, 3.957, 6.133], [1.978, 3.957, 7.496], [1.978, 5.935, 8.859], [0.0, 5.935, 10.221], [3.957, 0.0, 0.681], [5.935, 0.0, 2.044], [5.935, 1.978, 3.407], [3.957, 1.978, 4.77], [3.957, 0.0, 6.133], [5.935, 0.0, 7.496], [5.935, 1.978, 8.859], [3.957, 1.978, 10.221], [3.957, 3.957, 0.681], [5.935, 3.957, 2.044], [5.935, 5.935, 3.407], [3.957, 5.935, 4.77], [3.957, 3.957, 6.133], [5.935, 3.957, 7.496], [5.935, 5.935, 8.859], [3.957, 5.935, 10.221]]}, "structure_after_relaxing": {"cell_A": [[7.914, 0.0, 0.0], [0.0, 7.914, 0.0], [0.0, 0.0, 10.901]], "symbols": ["Ge", "Si", "Si", "Si", "Ge", "Ge", "Si", "Si", "Ge", "Si", "Si", "Si", "Si", "Si", "Si", "Ge", "Ge", "Si", "Ge", "Si", "Si", "Ge", "Ge", "Ge", "Si", "Si", "Si", "Ge", "Si", "Ge", "Ge", "Si"], "positions_A": [[0.015, 0.026, 0.708], [1.975, 0.003, 2.1], [1.988, 1.986, 3.413], [0.032, 2.009, 4.752], [0.014, -0.008, 6.079], [2.006, 0.0, 7.513], [1.959, 2.011, 8.853], [0.031, 1.984, 10.217], [0.011, 3.932, 0.714], [2.003, 3.956, 2.076], [1.956, 5.929, 3.392], [0.008, 5.903, 4.73], [0.037, 3.963, 6.097], [1.976, 3.956, 7.483], [2.01, 5.902, 8.846], [0.033, 5.931, 10.207], [3.942, -0.031, 0.715], [5.94, -0.02, 2.069], [5.923, 1.99, 3.418], [3.923, 1.982, 4.779], [3.943, 0.026, 6.101], [5.909, 0.004, 7.461], [5.959, 1.987, 8.873], [3.928, 2.012, 10.244], [3.946, 3.986, 0.721], [5.912, 3.98, 2.045], [5.957, 5.926, 3.395], [3.948, 5.933, 4.757], [3.921, 3.932, 6.119], [5.939, 3.951, 7.431], [5.901, 5.925, 8.865], [3.923, 5.902, 10.237]]}}, "second_layer": {"material": "Si0.25Ge0.75", "cell": "one special quasirandom structure of 32 atoms", "unstrained_a_by_Vegards_law_A": 5.596, "mean_strain_in_plane_percent": 0.0, "strain_along_growth_axis_percent": -0.19, "mean_tensile_stress_in_plane_GPa": 0.2, "mean_bond_lengths_A": {"Ge–Ge": 2.441, "Si–Ge": 2.403, "Si–Si": 2.367}, "band_gap_eV": {"HSE06": 1.003, "HSE06 with spin–orbit coupling": 0.925}, "HSE06_valleys_above_conduction_edge_eV": {"Δ": [0.05, 0.04, 0.0], "X": [0.18, 0.15, 0.09], "L": [0.11, 0.12, 0.1, 0.13], "Γ": [0.69]}, "splitting_of_top_two_valence_bands_from_its_parents_under_this_strain_eV": 0.0, "small_cells_own_highest_level_above_the_valence_edge_eV": 0.003, "structure_before_relaxing": {"cell_A": [[7.914, 0.0, 0.0], [0.0, 7.914, 0.0], [0.0, 0.0, 11.192]], "symbols": ["Ge", "Ge", "Ge", "Ge", "Si", "Ge", "Ge", "Ge", "Ge", "Ge", "Ge", "Ge", "Si", "Si", "Ge", "Ge", "Ge", "Ge", "Ge", "Si", "Ge", "Ge", "Ge", "Ge", "Ge", "Ge", "Si", "Ge", "Si", "Ge", "Si", "Si"], "positions_A": [[0.0, 0.0, 0.7], [1.978, 0.0, 2.098], [1.978, 1.978, 3.498], [0.0, 1.978, 4.896], [0.0, 0.0, 6.296], [1.978, 0.0, 7.694], [1.978, 1.978, 9.094], [0.0, 1.978, 10.492], [0.0, 3.957, 0.7], [1.978, 3.957, 2.098], [1.978, 5.935, 3.498], [0.0, 5.935, 4.896], [0.0, 3.957, 6.296], [1.978, 3.957, 7.694], [1.978, 5.935, 9.094], [0.0, 5.935, 10.492], [3.957, 0.0, 0.7], [5.935, 0.0, 2.098], [5.935, 1.978, 3.498], [3.957, 1.978, 4.896], [3.957, 0.0, 6.296], [5.935, 0.0, 7.694], [5.935, 1.978, 9.094], [3.957, 1.978, 10.492], [3.957, 3.957, 0.7], [5.935, 3.957, 2.098], [5.935, 5.935, 3.498], [3.957, 5.935, 4.896], [3.957, 3.957, 6.296], [5.935, 3.957, 7.694], [5.935, 5.935, 9.094], [3.957, 5.935, 10.492]]}, "structure_after_relaxing": {"cell_A": [[7.914, 0.0, 0.0], [0.0, 7.914, 0.0], [0.0, 0.0, 11.171]], "symbols": ["Ge", "Ge", "Ge", "Ge", "Si", "Ge", "Ge", "Ge", "Ge", "Ge", "Ge", "Ge", "Si", "Si", "Ge", "Ge", "Ge", "Ge", "Ge", "Si", "Ge", "Ge", "Ge", "Ge", "Ge", "Ge", "Si", "Ge", "Si", "Ge", "Si", "Si"], "positions_A": [[-0.004, -0.005, 0.7], [1.989, -0.004, 2.1], [2.006, 1.983, 3.525], [-0.0, 1.983, 4.945], [-0.008, -0.012, 6.29], [1.959, -0.006, 7.651], [1.974, 2.008, 9.035], [-0.0, 1.987, 10.468], [-0.008, 3.963, 0.706], [1.984, 3.962, 2.094], [1.974, 5.932, 3.51], [-0.024, 5.93, 4.917], [0.017, 3.968, 6.311], [1.984, 3.962, 7.631], [2.005, 5.904, 9.051], [-0.023, 5.928, 10.438], [3.963, -0.035, 0.668], [5.927, -0.027, 2.13], [5.909, 1.987, 3.533], [3.957, 2.009, 4.921], [3.965, 0.02, 6.262], [5.955, -0.028, 7.68], [5.94, 1.983, 9.057], [3.958, 1.982, 10.46], [3.967, 3.992, 0.674], [5.931, 3.985, 2.125], [5.938, 5.928, 3.517], [3.979, 5.905, 4.894], [3.938, 3.94, 6.284], [5.928, 3.983, 7.657], [5.91, 5.93, 9.072], [3.979, 5.932, 10.431]]}}, "superlattice_before_relaxing": {"cell_A": [[7.914, 0.0, 0.0], [0.0, 7.914, 0.0], [0.0, 0.0, 33.108]], "symbols": ["Ge", "Si", "Si", "Si", "Ge", "Ge", "Si", "Si", "Ge", "Si", "Si", "Si", "Si", "Si", "Si", "Ge", "Ge", "Si", "Ge", "Si", "Si", "Ge", "Ge", "Ge", "Si", "Si", "Si", "Ge", "Si", "Ge", "Ge", "Si", "Ge", "Si", "Si", "Si", "Ge", "Si", "Si", "Si", "Ge", "Si", "Ge", "Si", "Si", "Si", "Si", "Ge", "Ge", "Ge", "Ge", "Ge", "Si", "Ge", "Ge", "Ge", "Ge", "Ge", "Ge", "Ge", "Si", "Si", "Ge", "Ge", "Ge", "Ge", "Ge", "Si", "Ge", "Ge", "Ge", "Ge", "Ge", "Ge", "Si", "Ge", "Si", "Ge", "Si", "Si", "Ge", "Ge", "Ge", "Ge", "Ge", "Ge", "Ge", "Ge", "Ge", "Ge", "Ge", "Si", "Ge", "Ge", "Si", "Ge"], "positions_A": [[0.015, 0.026, 0.708], [1.975, 0.003, 2.1], [1.988, 1.986, 3.413], [0.032, 2.009, 4.752], [0.014, 7.906, 6.079], [2.006, 0.0, 7.513], [1.959, 2.011, 8.853], [0.031, 1.984, 10.217], [0.011, 3.932, 0.714], [2.003, 3.956, 2.076], [1.956, 5.929, 3.392], [0.008, 5.903, 4.73], [0.037, 3.963, 6.097], [1.976, 3.956, 7.483], [2.01, 5.902, 8.846], [0.033, 5.931, 10.207], [3.942, 7.883, 0.715], [5.94, 7.894, 2.069], [5.923, 1.99, 3.418], [3.923, 1.982, 4.779], [3.943, 0.026, 6.101], [5.909, 0.004, 7.461], [5.959, 1.987, 8.873], [3.928, 2.012, 10.244], [3.946, 3.986, 0.721], [5.912, 3.98, 2.045], [5.957, 5.926, 3.395], [3.948, 5.933, 4.757], [3.921, 3.932, 6.119], [5.939, 3.951, 7.431], [5.901, 5.925, 8.865], [3.923, 5.902, 10.237], [0.015, 0.026, 11.608], [1.975, 0.003, 13.0], [1.988, 1.986, 14.313], [0.032, 2.009, 15.652], [0.011, 3.932, 11.614], [2.003, 3.956, 12.977], [1.956, 5.929, 14.292], [0.008, 5.903, 15.631], [3.942, 7.883, 11.616], [5.94, 7.894, 12.97], [5.923, 1.99, 14.319], [3.923, 1.982, 15.679], [3.946, 3.986, 11.621], [5.912, 3.98, 12.946], [5.957, 5.926, 14.296], [3.948, 5.933, 15.658], [7.91, 7.909, 17.051], [1.989, 7.91, 18.451], [2.006, 1.983, 19.876], [7.913, 1.983, 21.295], [7.906, 7.902, 22.64], [1.959, 7.908, 24.002], [1.974, 2.008, 25.386], [7.914, 1.987, 26.819], [7.906, 3.963, 17.057], [1.984, 3.962, 18.445], [1.974, 5.932, 19.861], [7.89, 5.93, 21.268], [0.017, 3.968, 22.661], [1.984, 3.962, 23.982], [2.005, 5.904, 25.402], [7.891, 5.928, 26.789], [3.963, 7.879, 17.019], [5.927, 7.887, 18.481], [5.909, 1.987, 19.884], [3.957, 2.009, 21.272], [3.965, 0.02, 22.613], [5.955, 7.886, 24.031], [5.94, 1.983, 25.408], [3.958, 1.982, 26.81], [3.967, 3.992, 17.025], [5.931, 3.985, 18.476], [5.938, 5.928, 19.868], [3.979, 5.905, 21.245], [3.938, 3.94, 22.635], [5.928, 3.983, 24.008], [5.91, 5.93, 25.423], [3.979, 5.932, 26.782], [7.91, 7.909, 28.222], [1.989, 7.91, 29.622], [2.006, 1.983, 31.048], [7.913, 1.983, 32.467], [7.906, 3.963, 28.228], [1.984, 3.962, 29.616], [1.974, 5.932, 31.032], [7.89, 5.93, 32.439], [3.963, 7.879, 28.19], [5.927, 7.887, 29.652], [5.909, 1.987, 31.055], [3.957, 2.009, 32.443], [3.967, 3.992, 28.196], [5.931, 3.985, 29.647], [5.938, 5.928, 31.039], [3.979, 5.905, 32.416]]}, "superlattice_after_relaxing": {"cell_A": [[7.914, 0.0, 0.0], [0.0, 7.914, 0.0], [0.0, 0.0, 33.108]], "symbols": ["Ge", "Si", "Si", "Si", "Ge", "Ge", "Si", "Si", "Ge", "Si", "Si", "Si", "Si", "Si", "Si", "Ge", "Ge", "Si", "Ge", "Si", "Si", "Ge", "Ge", "Ge", "Si", "Si", "Si", "Ge", "Si", "Ge", "Ge", "Si", "Ge", "Si", "Si", "Si", "Ge", "Si", "Si", "Si", "Ge", "Si", "Ge", "Si", "Si", "Si", "Si", "Ge", "Ge", "Ge", "Ge", "Ge", "Si", "Ge", "Ge", "Ge", "Ge", "Ge", "Ge", "Ge", "Si", "Si", "Ge", "Ge", "Ge", "Ge", "Ge", "Si", "Ge", "Ge", "Ge", "Ge", "Ge", "Ge", "Si", "Ge", "Si", "Ge", "Si", "Si", "Ge", "Ge", "Ge", "Ge", "Ge", "Ge", "Ge", "Ge", "Ge", "Ge", "Ge", "Si", "Ge", "Ge", "Si", "Ge"], "positions_A": [[-0.004, 0.001, 0.739], [1.978, 0.002, 2.098], [1.983, 1.986, 3.411], [0.038, 2.011, 4.765], [0.018, 7.901, 6.08], [2.006, -0.002, 7.519], [1.959, 2.011, 8.855], [0.034, 1.984, 10.217], [-0.003, 3.956, 0.729], [2.009, 3.953, 2.064], [1.968, 5.925, 3.387], [0.013, 5.898, 4.725], [0.041, 3.965, 6.103], [1.976, 3.956, 7.489], [2.012, 5.899, 8.85], [0.037, 5.929, 10.21], [3.962, 7.933, 0.732], [5.936, 7.899, 2.107], [5.929, 1.993, 3.446], [3.917, 1.983, 4.786], [3.94, 0.026, 6.108], [5.909, 0.003, 7.464], [5.96, 1.987, 8.878], [3.925, 2.015, 10.249], [3.96, 3.938, 0.712], [5.906, 3.971, 2.063], [5.945, 5.92, 3.41], [3.944, 5.929, 4.772], [3.918, 3.928, 6.129], [5.94, 3.95, 7.435], [5.9, 5.923, 8.871], [3.919, 5.897, 10.243], [0.021, 0.027, 11.604], [1.975, 0.004, 13.007], [1.987, 1.98, 14.334], [0.012, 1.979, 15.649], [0.015, 3.929, 11.617], [1.998, 3.954, 12.995], [1.949, 5.936, 14.304], [-0.004, 5.936, 15.641], [3.936, 7.882, 11.613], [5.94, 7.893, 12.948], [5.923, 1.978, 14.3], [3.942, 1.976, 15.674], [3.942, 3.986, 11.634], [5.917, 3.98, 12.946], [5.966, 5.937, 14.281], [3.961, 5.94, 15.631], [7.907, 7.917, 17.021], [1.973, 7.923, 18.452], [1.991, 1.986, 19.886], [7.911, 1.985, 21.311], [7.904, 7.898, 22.639], [1.959, 7.907, 23.996], [1.974, 2.011, 25.378], [7.915, 1.99, 26.819], [7.909, 3.956, 17.01], [1.968, 3.952, 18.441], [1.969, 5.932, 19.846], [7.888, 5.93, 21.26], [0.016, 3.974, 22.662], [1.985, 3.965, 23.976], [2.005, 5.904, 25.398], [7.891, 5.926, 26.789], [3.963, 7.933, 17.05], [5.939, 7.898, 18.482], [5.921, 1.992, 19.887], [3.958, 2.012, 21.263], [3.966, 0.019, 22.603], [5.954, 7.885, 24.028], [5.941, 1.984, 25.404], [3.957, 1.984, 26.803], [3.961, 3.94, 17.041], [5.944, 3.976, 18.46], [5.942, 5.926, 19.849], [3.98, 5.904, 21.227], [3.939, 3.943, 22.626], [5.927, 3.987, 24.004], [5.91, 5.93, 25.421], [3.979, 5.931, 26.773], [7.912, 7.909, 28.222], [1.998, 7.909, 29.618], [2.023, 1.981, 31.043], [7.913, 1.976, 32.417], [7.905, 3.963, 28.237], [1.995, 3.965, 29.617], [1.986, 5.935, 31.036], [7.888, 5.938, 32.414], [3.961, 7.877, 28.176], [5.919, 7.886, 29.64], [5.893, 1.979, 31.047], [3.96, 1.998, 32.466], [3.968, 3.995, 28.187], [5.922, 3.986, 29.651], [5.928, 5.937, 31.038], [3.983, 5.913, 32.439]]}, "run_times": ["r²SCAN+rVV10 relaxation of a strained layer in VASP, 2 runs (32 atoms): 1,491 to 1,712 s each on 16 vCPUs (AMD EPYC).", "r²SCAN and HSE06 levels of a strained layer in VASP, 2 runs (32 atoms): 989 to 3,359 s each on 16 vCPUs (AMD EPYC, Intel Xeon).", "r²SCAN levels of a strained layer, without and with spin–orbit coupling, in VASP, 2 runs (32 atoms): 548 to 682 s each on 16 vCPUs (AMD EPYC, Intel Xeon).", "r²SCAN relaxation of the superlattice in VASP (96 atoms): 1,135 s on 60 vCPUs (Intel Xeon)."]}